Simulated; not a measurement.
{"formula": "Ti2Al4C5", "space_group": "R-3m", "property": "plasma frequency and Fermi velocity", "method": {"name": "r²SCAN", "program": "The DFT code and BoltzTraP2 26.3.1", "known_error": "In our tests on 28 metals, its plasma frequencies missed the measured ones by 13% in the median and were mostly too high, most of all in the magnets Fe and FeSn, at 1.7 and 2.6 times the measured."}, "notes": ["BoltzTraP2 interpolated the bands from 515 irreducible k-points. The sums over the Fermi surface are at 300 K, without spin–orbit coupling. The plasma frequency is Drude's, unscreened. All electrons are taken to have one mean free path λ, which isn't calculated. Correlations that make electrons heavier are left out."], "structure": {"cell": {"a": 3.244, "c": 39.567}, "sites": [["Ti", "6c", 0, 0, 0.364], ["Al", "6c", 0, 0, 0.0856], ["Al", "6c", 0, 0, 0.1902], ["C", "3a", 0, 0, 0], ["C", "6c", 0, 0, 0.1345], ["C", "6c", 0, 0, 0.2706]], "relaxed_in": "r²SCAN", "starting_structure": "a calculated one from the Alexandria database"}, "values": {"plasma_frequency_eV": 2.58, "rms_fermi_velocity_1e5_m_per_s": 3.9, "resistivity_times_mean_free_path_1e-16_ohm_m2": 31.9, "lowest_plasma_frequency_eV": 0.78, "highest_plasma_frequency_eV": 3.11, "resistivity_times_mean_free_path_along_best_axis_1e-16_ohm_m2": 22.1, "resistivity_times_mean_free_path_along_worst_axis_1e-16_ohm_m2": 289}, "ground_state": {"method": "r²SCAN", "program": "dft", "energy_above_hull_meV_per_atom": 74, "magnetic_order": "none"}, "notes_on_the_results": {"notes": ["The plasma frequency is 3.11 eV in the ab plane and 0.78 along c, with a root mean square of 2.58. On their own k-mesh, these sums have 0.18 states per eV and atom at the Fermi level.", "The resistivity times λ is 22.1 × 10⁻¹⁶ Ω m² in the ab plane and 289 along c, with a harmonic mean of 31.9."]}, "run_times": {"this_property": ["r²SCAN single point with band energies (11 atoms, 400 k-points, bands at 72 k-points): 9 s on 4 vCPUs (AMD EPYC).", "r²SCAN single point with band energies, 4 runs (11 atoms, 400 k-points): from 6 s (bands at 165 k-points) to 12 s (bands at 515 k-points) on 16 vCPUs (AMD EPYC), summing to 35 s.", "BoltzTraP2, band interpolation and Boltzmann transport, 3 runs (11 atoms, 6 bands): from 3 s (72 irreducible k-points) to 5 s (515 irreducible k-points) on 4 vCPUs (AMD EPYC), summing to 11 s.", "Together these used 11 vCPU-minutes."]}}